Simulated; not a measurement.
{"formula": "Cs2NiPu3O12", "space_group": "P-1", "property": "relaxed structure and formation energy", "method": {"name": "r²SCAN+U (U = 2.4 eV on Ni and 1 eV on Pu)", "program": "dft", "known_error": "On 18 oxides and halides of Np and Pu in our tests, each left out of the fit of its elements' energies, it missed measured formation enthalpies by 0.04 eV per atom on average, but, partly against estimated enthalpies, it put some halides 0.05 to 0.27 too low."}, "notes": ["A learned potential took the relaxation's first steps, and DFT finished it. No distortion of lower symmetry was looked for, except any that an order of spins or orbitals brings, so the crystal may be unstable against one.", "The values with spin–orbit coupling rest on a further run, with no atom moved and the spins started along c. All the others leave it out.", "The hull is built from a list of measured and predicted phases of these elements, in the same method. Most of those were relaxed by a learned potential and then loosely by DFT, which in a few left the potential's cell as it was.", "The energies of the metals with a U, and of O₂, F₂ and Cl₂, each have a shift that is fitted to measured formation enthalpies.", "The density takes Pu's mass number as 244.", "A label such as Pu1 counts that element's sites, in the structure's order.", "The formation energy is relative to bcc Cs, Ni's fitted energy, Pu's fitted energy and O₂'s fitted energy.", "The moments on plutonium are the spins alone, without the orbital moment, which opposes the spin and is usually as large or larger. The real moments on plutonium, and their order, may be quite different, or they may vanish.", "Plutonium has no stable isotope, so this crystal is radioactive.", "The formation energy isn't corrected for spin–orbit coupling.", "In our tests on oxides, the gap in r²SCAN with a U missed measured ones by 0.5 eV on average, and was about as often too wide as too narrow.", "With spin–orbit coupling a gap in r²SCAN+U is usually too narrow, so it needn't be nearer the real one than the gap without.", "r²SCAN+U can choose the wrong magnetic order, or give one to a crystal that really has none.", "With a U, an order of the d orbitals can distort a crystal far more than it really does."], "caution": "Some of these results are doubtful; see the notes after them.", "values": {"formation_energy_eV_per_atom": -2.262, "energy_above_hull_meV_per_atom": 47, "band_gap_eV": 1.19, "gap_is_direct": true, "least_direct_gap_eV": 1.19, "density_g_per_cm3": 6.71, "volume_Å3_per_atom": 17.16, "magnetic_order": "ferromagnetic", "kind_of_order_is_decided_in_this_method": true, "net_moment_μB_per_formula_unit": 6.0, "band_gap_with_spin_orbit_eV": 0.96, "dimensions_of_bonding": 3, "is_polar": false, "nearest_neighbours_Å": {"Pu–O": 1.84, "Ni–O": 2.02, "Cs–O": 3.24}, "neighbours": {"Cs": "17 O at 3.24 to 4.06 Å [1 more O at 4.12 Å]", "Ni": "6 O (4 at 2.02 and 2 at 2.03 Å) [NiO₆ octahedron]", "Pu1": "6 O (2 at 1.86, 2 at 1.93 and 2 at 2.24 Å) [PuO₆ octahedron, uneven bonds]", "Pu2": "6 O (2 at 1.87, 2 at 2.00 and 2 at 2.15 Å) [PuO₆ octahedron, uneven bonds]", "Pu3": "6 O (2 at 1.84, 2 at 2.08 and 2 at 2.32 Å, the nearest two 180° apart) [PuO₆ octahedron, uneven bonds]", "O1, O3 and O5": "1 Pu at 1.84 to 1.87 Å, 1 Ni at 2.02 to 2.03 Å and 1 Cs at 3.35 to 3.41 Å", "O2": "2 Pu at 2.00 and 2.24 Å (138° apart) and 2 Cs at 3.28 and 3.49 Å", "O4": "2 Pu at 1.93 and 2.32 Å (135° apart) and 3 Cs (1 at 3.30, 1 at 3.57 and 1 at 3.85 Å)", "O6": "2 Pu at 2.08 and 2.15 Å (137° apart) and 2 Cs at 3.24 and 3.56 Å"}, "shortest_distances_of_other_pairs_Å": {"Ni–Pu": 3.65, "Pu–Pu": 3.92}, "lowest_mixture_of_other_formulas": [{"formula": "CsPuO4", "space_group": "P2_1/c", "share_of_atoms": 0.667, "formation_energy_eV_per_atom": -2.352, "structure_is_by_analogy": true}, {"formula": "PuO2", "space_group": "Fm-3m", "share_of_atoms": 0.167, "formation_energy_eV_per_atom": -3.613, "structure_is_from": "the Materials Project"}, {"formula": "Ni7O8", "space_group": "Fm-3m", "share_of_atoms": 0.119, "formation_energy_eV_per_atom": -1.166, "structure_is_from": "our own calculations"}, {"formula": "O2", "share_of_atoms": 0.048}], "energy_above_that_mixture_meV_per_atom": 47}, "structure": {"cell": {"a": 7.297, "b": 7.348, "c": 7.363, "alpha": 64.96, "beta": 64.75, "gamma": 64.94}, "sites": [["Cs", "2i", 0.3691, 0.3809, 0.3699], ["Ni", "1a", 0, 0, 0], ["Pu", "1b", 0, 0, 0.5], ["Pu", "1c", 0, 0.5, 0], ["Pu", "1d", 0.5, 0, 0], ["O", "2i", 0.0462, 0.0683, 0.6899], ["O", "2i", 0.0556, 0.6629, 0.6957], ["O", "2i", 0.066, 0.6898, 0.051], ["O", "2i", 0.3001, 0.937, 0.3513], ["O", "2i", 0.3154, 0.9501, 0.9291], ["O", "2i", 0.3294, 0.3169, 0.9366]], "relaxed_in": "r²SCAN+U (U = 2.4 eV on Ni and 1 eV on Pu)", "before_relaxation": {"source": "a calculated one from the Alexandria database", "space_group": "R-3m", "cell": {"a": 7.88, "c": 17.689}, "sites": [["Cs", "6c", 0, 0, 0.3748], ["Ni", "3a", 0, 0, 0], ["Pu", "9d", 0.5, 0, 0.5], ["O", "18h", 0.1252, 0.8748, 0.9349], ["O", "18h", 0.1284, 0.8716, 0.1921]]}}, "notes_on_the_results": {"notes": ["The crystal's relaxation began in space group R-3m with 18 atoms in the primitive cell, and didn't keep that symmetry.", "Through its 6 O, Ni shares corners with 6 Pu. Through its 6 O, each Pu shares corners with 2 Ni and 4 Pu (Pu–O–Pu 135 to 138°). That count leaves out Cs.", "No other structure of this formula was found to lie lower.", "Occupations of the d and f shells' natural orbitals, out of 1 for each spin, with U = 2.4 eV on Ni and 1 eV on Pu: Ni, majority 0.99 × 3, 0.98, 0.97 and minority 0.99 × 3, 0.15, 0.14; Pu3, majority 0.99, 0.97, 0.62, 0.38, 0.29, 0.21, 0.16 and minority 0.46, 0.27, 0.20, 0.14, 0.13, 0.07, 0.00; Pu2, majority 0.99, 0.61, 0.49, 0.42, 0.27, 0.25, 0.20 and minority 0.47, 0.34, 0.25, 0.22, 0.19, 0.17, 0.00; Pu1, majority 0.99, 0.62, 0.55, 0.31, 0.26 × 2, 0.22 and minority 0.48, 0.41, 0.24, 0.21, 0.20, 0.17, 0.00. These 5f orbitals are found without spin–orbit coupling, which would mix them, so the real states are combinations of them.", "The electrons with a U may settle in several states, and this is the lowest that a search found in this cell. The orbitals with a U have less symmetry than the starting structure, and the atoms were free to follow.", "The band gap is direct, at the zone-boundary point k = (0.5, 0.5, 0.5). Both edges of the gap belong to the majority spin. Here k is in the reciprocal axes of the conventional cell."]}, "run_times": {"relaxation_and_ground_state": ["The learned potential PET-OMat, first guess at the structure, which DFT may not use (18 atoms): 9 s on 4 vCPUs (AMD EPYC).", "r²SCAN+U single point, 12 runs (18 atoms): from 15 s to 3.6 min (both of those: 3×3×3 k-mesh, spin-polarised) on 4 vCPUs, summing to 19 min.", "r²SCAN+U single point, 41 runs (spin-polarised): from 8 s (18 atoms, 3×3×3 k-mesh, light settings) to 9.0 min (36 atoms, 72 k-points) on 16 vCPUs, summing to 33 min.", "r²SCAN+U search for the lowest filling of the orbitals, 3 runs (18 atoms, spin-polarised, light settings): from 40 s to 4.7 min (both of those: 12 k-points) on 4 vCPUs, summing to 7.2 min.", "r²SCAN+U relaxation, 5 runs (18 atoms, spin-polarised): from 80 s (5×5×5 k-mesh, 2 steps) to 15 min (4×4×4 k-mesh, 16 steps) on 16 vCPUs, summing to 31 min.", "r²SCAN+U single point with band energies, 3 runs (18 atoms, spin-polarised): from 15 s (3×3×3 k-mesh, bands at 17 k-points) to 78 s (144 k-points, bands at 45 k-points) on 16 vCPUs (AMD EPYC), summing to 2.6 min.", "r²SCAN+U+SOC single point with band energies, 2 runs (18 atoms, 3×3×3 k-mesh): 1.9 min (bands at 17 k-points) and 10 min (with a search for the band edges over many further k-points) on 16 vCPUs (AMD EPYC).", "Together these used 23 vCPU-hours."]}}